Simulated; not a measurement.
{"formula": "Ba3AlHO4", "space_group": "Pnma", "property": "effective masses", "method": {"name": "r²SCAN without spin–orbit coupling or phonons, as the bare bands' conductivity masses, averaged over each edge's carriers at 300 K", "program": "The DFT code and BoltzTraP2 26.3.1", "known_error": "We have no test on bands as narrow as its holes', whose masses depend strongly on the functional, and whose real carriers often hop as small polarons, while in our tests the electrons' masses of 12 semiconductors were 8% off HSE06's."}, "notes": ["A carrier's mass is the harmonic mean over directions.", "The distance to the next band is the least at one k-point, among the states within 0.1 eV of the edge.", "Coordinates of k are in the reciprocal axes of the conventional cell.", "The remaining notes are on the crystal's structure and ground state.", "The gap in r²SCAN is typically 20 to 30% too narrow, by our tests."], "caution": "Some of these results are doubtful; see the notes after them.", "values": {"electron_mass_mₑ": 2.1, "electron_masses_by_direction_mₑ": {"along a": 1.9, "along c": 2.1, "along b": 2.3}, "electron_density_of_states_mass_mₑ": 2.0, "effective_density_of_conduction_states_at_300_K_per_cm3": 7.2e+19, "conduction_bottom_at": "Γ", "distance_to_the_next_conduction_band_eV": 0.09, "hole_mass_mₑ": 3.8, "hole_masses_by_direction_mₑ": {"along b": 2.8, "along c": 4.2, "along a": 5.0}, "hole_density_of_states_mass_mₑ": 5.1, "effective_density_of_valence_states_at_300_K_per_cm3": 2.9e+20, "valence_top_at": "near k = (0.38, 0, 0)", "distance_to_the_next_valence_band_eV": 0.0}, "structure": {"cell": {"a": 10.483, "b": 8.173, "c": 7.255}, "sites": [["Ba", "4c", 0.0363, 0.25, 0.0982], ["Ba", "8d", 0.1649, 0.0256, 0.602], ["Al", "4c", 0.396, 0.25, 0.8105], ["O", "4c", 0.2316, 0.25, 0.8703], ["O", "4c", 0.4879, 0.25, 0.0163], ["O", "8d", 0.0725, 0.5659, 0.1944], ["H", "4c", 0.2696, 0.25, 0.3391]], "relaxed_in": "r²SCAN", "starting_structure": "a measured one from the Crystallography Open Database"}, "ground_state": {"method": "r²SCAN", "program": "dft", "energy_above_hull_meV_per_atom": 0, "magnetic_order": "none"}, "notes_on_the_results": {"notes": ["HSE06 puts the valence top at Γ, so the holes' masses may differ from these."]}, "run_times": {"this_property": ["r²SCAN single point with band energies, 6 runs (36 atoms, 24 k-points): from 10 s (bands at 4 k-points) to 91 s (bands at 320 k-points) on 16 vCPUs (AMD EPYC), summing to 4.7 min.", "BoltzTraP2, band interpolation and Boltzmann transport (36 atoms, 17 bands, 402 irreducible k-points): 11 s on 4 vCPUs (AMD EPYC).", "Together these used 76 vCPU-minutes."]}}